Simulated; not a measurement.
{"formula": "CmTlPo2", "space_group": "R-3m", "property": "effective masses", "method": {"name": "r²SCAN+rVV10 without spin–orbit coupling or phonons, as the bare bands' conductivity masses, averaged over each edge's carriers at 300 K", "program": "The DFT code and BoltzTraP2 26.3.1", "known_error": "We have no test on magnets or on f bands, whose masses depend strongly on the functional."}, "notes": ["A carrier's mass is the harmonic mean over directions.", "The distance to the next band is the least at one k-point, among the states within 0.1 eV of the edge.", "The masses are averaged over magnetic domains.", "The moments are held in their order, which a real crystal may have lost at 300 K. Another order, even of nearly the same energy, can halve or double a heavy mass.", "In reality an actinide's 5f bands are much changed by spin–orbit coupling and by correlation, which are left out, so the figures for any edge that is made of them are only a rough guide.", "The remaining notes are on the crystal's structure and ground state.", "Nearly all the compounds of Cm and Po from which the hull is built are copies of like elements' compounds, so a missing competing phase is likelier than usual.", "The ground state's two gaps alone don't show whether spin–orbit coupling has inverted the bands.", "Without spin–orbit coupling, the gap in r²SCAN+rVV10 of a compound of Pb, Bi or Po can be far wider than the real one, as it is in PbTe and Bi₂Te₃.", "With spin–orbit coupling a gap in r²SCAN+rVV10 is usually too narrow, unless the bands are inverted, so it needn't be nearer the real one than the gap without.", "r²SCAN+rVV10 can choose the wrong magnetic order, or give one to a crystal that really has none."], "caution": "Some of these results are doubtful; see the notes after them.", "values": {"electron_mass_mₑ": 0.65, "electron_masses_by_direction_mₑ": {"in the ab plane": 0.47, "along c": 2.9}, "electron_density_of_states_mass_mₑ": 1.7, "effective_density_of_conduction_states_at_300_K_per_cm3": 5.7e+19, "distance_to_the_next_conduction_band_of_its_spin_eV": 0.19, "hole_mass_mₑ": 0.26, "hole_masses_by_direction_mₑ": {"in the ab plane": 0.34, "along c": 0.18}, "hole_density_of_states_mass_mₑ": 0.26, "effective_density_of_valence_states_at_300_K_per_cm3": 3.3e+18, "distance_to_the_next_valence_band_of_its_spin_eV": 0.61}, "structure": {"cell": {"a": 4.575, "c": 24.656}, "sites": [["Cm", "3a", 0, 0, 0], ["Tl", "3b", 0, 0, 0.5], ["Po", "6c", 0, 0, 0.2587]], "relaxed_in": "r²SCAN+rVV10", "starting_structure": "a guess, made by putting other elements into another crystal's structure, with its cell estimated from like compounds, by learned potentials and a fit to DFT's volumes"}, "ground_state": {"method": "r²SCAN+rVV10", "program": "dft", "energy_above_hull_meV_per_atom": 0, "magnetic_order": "antiferromagnetic"}, "notes_on_the_results": {"notes": ["Spin–orbit coupling, which is left out, takes much of r²SCAN+rVV10's gap, so the real masses may be far from these, and even several times lighter.", "HSE06 puts a band edge in another valley, so the masses may differ from these.", "The magnetic cell is twice as large as the crystal's primitive cell. That folds the bands, so the next band can be the same one, brought from another wavevector."]}, "run_times": {"this_property": ["r²SCAN+rVV10 single point with band energies, 7 runs (8 atoms, 128 k-points, spin-polarised): from 20 s (bands at 14 k-points) to 2.2 min (bands at 320 k-points) on 16 vCPUs, summing to 8.4 min.", "BoltzTraP2, band interpolation and Boltzmann transport (8 atoms, 16 bands, 580 irreducible k-points): 41 s on 4 vCPUs (Intel Xeon).", "Together these used 2.3 vCPU-hours."]}}